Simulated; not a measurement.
{"formula": "MgAl4S7", "space_group": "Pmn2_1", "property": "relaxed structure and formation energy", "method": {"name": "r²SCAN", "program": "dft", "known_error": "On compounds other than oxides and halides in our tests, it missed measured formation enthalpies by 0.06 eV per atom and volumes by 1.6% on average. Its competing phases and elements may have used any of our builds. Put on one zero, their energies agreed within 0.13 meV per atom in nine of ten, but about one magnetic run in fifty ended in another state."}, "notes": ["A learned potential took the relaxation's first steps, and DFT finished it. No distortion of lower symmetry was looked for, except any that an order of spins or orbitals brings, so the crystal may be unstable against one.", "The hull is built from a list of measured and predicted phases of these elements, in the same method. Most of those were relaxed by a learned potential and then loosely by DFT, which in a few left the potential's cell as it was.", "A label such as Al1 counts that element's sites, in the structure's order.", "The formation energy is relative to hcp Mg, fcc Al and orthorhombic S₈.", "Our list of phases has no other structure of this formula, so none was compared.", "The gap in r²SCAN is typically 20 to 30% too narrow, by our tests."], "structure": {"cell": {"a": 15.02, "b": 6.208, "c": 6.127}, "sites": [["Mg", "2a", 0, 0.0545, 0], ["Al", "4b", 0.1195, 0.6416, 0.1253], ["Al", "4b", 0.2465, 0.8507, 0.637], ["S", "2a", 0, 0.7845, 0.2869], ["S", "4b", 0.1146, 0.7602, 0.7809], ["S", "4b", 0.1187, 0.2899, 0.2061], ["S", "4b", 0.2436, 0.8026, 0.2633]], "relaxed_in": "r²SCAN", "before_relaxation": {"source": "a guess, made by putting other elements into another crystal's structure, and relaxing or resizing it with learned potentials", "space_group": "Pmn2_1", "cell": {"a": 15.056, "b": 6.245, "c": 6.133}, "sites": [["Mg", "2a", 0, 0.0697, 0], ["Al", "4b", 0.1205, 0.6454, 0.1015], ["Al", "4b", 0.2455, 0.8483, 0.6149], ["S", "2a", 0, 0.7827, 0.2646], ["S", "4b", 0.1142, 0.7585, 0.7575], ["S", "4b", 0.1206, 0.2958, 0.1878], ["S", "4b", 0.2436, 0.8068, 0.2416]]}}, "values": {"formation_energy_eV_per_atom": -1.252, "energy_above_hull_meV_per_atom": 83, "cohesive_energy_eV_per_atom": 4.32, "band_gap_eV": 3.58, "gap_is_direct": false, "least_direct_gap_eV": 3.59, "density_g_per_cm3": 2.07, "volume_Å3_per_atom": 23.81, "magnetic_order": "none", "dimensions_of_bonding": 3, "is_polar": true, "nearest_neighbours_Å": {"Al–S": 2.23, "Mg–S": 2.43}, "neighbours": {"Mg": "5 S (1 at 2.43, 2 at 2.63 and 2 at 2.85 Å)", "Al1": "4 S (1 at 2.23, 2 at 2.24 and 1 at 2.28 Å) [AlS₄ tetrahedron, angles 103 to 122°]", "Al2": "4 S (2 at 2.24, 1 at 2.29 and 1 at 2.31 Å) [AlS₄ tetrahedron, angles 99 to 129°]", "S1 and S3": "2 Al at 2.23 to 2.24 Å and 1 Mg at 2.43 to 2.63 Å", "S2": "2 Al at 2.24 Å (115° apart) and 1 Mg at 2.85 Å", "S4": "3 Al (1 at 2.28, 1 at 2.29 and 1 at 2.31 Å)"}, "shortest_distances_of_other_pairs_Å": {"Mg–Al": 3.22, "Al–Al": 3.58}, "lowest_mixture_of_other_formulas": [{"formula": "MgAl2S4", "space_group": "Pnma", "share_of_atoms": 0.583, "formation_energy_eV_per_atom": -1.401, "structure_is_from": "the Materials Project"}, {"formula": "Al2S3", "space_group": "I4_1/amd", "share_of_atoms": 0.417, "formation_energy_eV_per_atom": -1.244, "structure_is_from": "the Materials Project"}], "energy_above_that_mixture_meV_per_atom": 83}, "notes_on_the_results": {"notes": ["Through its 5 S, Mg shares edges with 2 Al, and corners with 6 Al. Through its 4 S, Al1 shares an edge with 1 Mg, and corners with 1 Mg and 5 Al (Al–S–Al 107 to 116°). Through its 4 S, Al2 shares corners with 2 Mg and 6 Al (Al–S–Al 102 to 116°).", "No moments survive from a start with parallel spins.", "The band gap is indirect, from a point near k = (0, 0.27, 0) to Γ. At their nearest, the two edges' k-points lie 0.27 Å⁻¹ apart. The least direct gap lies at Γ. Here k is in the reciprocal axes of the conventional cell."]}, "run_times": {"relaxation_and_ground_state": ["The learned potential PET-MAD, first guess at the structure, which DFT may not use (24 atoms): 15 s on 4 vCPUs (AMD EPYC).", "r²SCAN single point (24 atoms, 18 k-points, spin-polarised): 21 s on 4 vCPUs (AMD EPYC).", "r²SCAN single point (24 atoms, 72 k-points): 15 s on 16 vCPUs (AMD EPYC).", "r²SCAN relaxation (24 atoms, 18 k-points, 6 steps): 12 s on 16 vCPUs (AMD EPYC).", "r²SCAN single point with band energies, 2 runs (24 atoms, 18 k-points): 12 s (bands at 22 k-points) and 23 s (bands at 49 k-points) on 16 vCPUs (AMD EPYC).", "Together these used 19 vCPU-minutes."]}}